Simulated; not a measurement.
{"material": "amorphous Sb₃₆Ge₂₈S₁₉Te₁₇", "family": "selector and phase-change alloys", "design": {"base": "Sb", "second": "Te", "second_percent": 17, "third": "Ge", "third_percent": 28, "fourth": "S", "fourth_percent": 19}, "nominal_atomic_percent": {"Ge": 28.0, "S": 19.0, "Sb": 36.0, "Te": 17.0}, "method": "One cell of this glass, which learned potentials quenched from the melt and DFT then relaxed. One cell's values scatter about the glass's. The melts were cooled under a load, which was chosen to bring six trial glasses near their measured densities. So fast a quench leaves more disorder than a real glass has, and the composition may really crystallise or unmix. VASP then calculated the cells in r²SCAN+rVV10 at one k-point, without spin. A cell counts as relaxed if no force is over 0.15 eV/Å. A learned potential proposes how the ions follow a strain or a field, and directions in which it slides are pinned. That can leave one cell's modulus a fifth too high. The moduli are Voigt's averages, an upper bound. Neighbours are counted within 0.4 Å of the sum of their covalent radii but not across four-membered rings, and their means are over the atoms. The mean bond length averages each kind of bond's median. The formation energy is from the elements' crystals and molecules, whose runs had their own cutoff and k-meshes, with no correction. The electrons' responses are plain r²SCAN's. The spectrum is of independent electrons on a finer mesh, with the empty bands raised by HSE06's shift. Tauc's line is fitted where α is 100,000 to 400,000 per cm. The index is at 1550 nm, from that spectrum alone. The index leaves out the defects' absorption, below the Tauc gap or under 0.25 eV in r²SCAN. A nearly gapless cell's index can be a fifth from the others'.", "check_against_measurements": {"summary": "Against measurements on chalcogenide films and glasses, this method's mean error, and its root-mean-square error in a change, were: density 3% low and 4% (32 cases, and 1 with no value); Young's modulus 14% low and 20% (32 cases); index 7% high and 11% (18 cases); dielectric constant κ 4% high and 24% (8 cases, and 2 with no value); Tauc gap 22% low and 29% (27 cases). Over amorphous materials of all sorts, they were 1% high and 2% for 50 bond lengths, and 1% high and 13% for 53 coordination numbers. Between like materials the Tauc gap did no better than predicting no change. There were too few cases to judge dielectric constant κ. No formation energy or thermal conductivity was compared.", "properties": {"density": {"bar": "met", "least_change_taken_as_resolved": "10%"}, "Young's modulus": {"bar": "missed, with an error in a change of 20%, against a bar of 13% and 44% for predicting no change", "least_change_taken_as_resolved": "22%"}, "refractive index": {"bar": "missed, with an error in a change of 11%, against a bar of 3.5% and 22% for predicting no change", "least_change_taken_as_resolved": "13%"}, "mean bond length": {"bar": "missed, with an error in a change of 2.7% among films, against a bar of 2% and 22% for predicting no change", "least_change_taken_as_resolved": "4%"}, "mean coordination number": {"bar": "missed, with an error in a change of 13% (15% among films), against a bar of 10% and 69% for predicting no change", "least_change_taken_as_resolved": "17%"}}, "failed": {"Tauc gap, between like materials": "an error in a change of 29%, against a bar of 9% and 24% for predicting no change"}}, "atoms_in_the_cell": {"Ge": 28, "S": 19, "Sb": 36, "Te": 17}, "density_g_per_cm3": 5.141, "youngs_modulus_gpa": 33.015, "mean_coordination": 2.98, "mean_bond_length_angstrom": 2.636, "formation_energy_ev_per_atom": -0.007, "static_dielectric_constant": 26.526, "refractive_index": 4.563, "tauc_gap_ev": 0.621, "bulk_modulus_gpa": 24.796, "shear_modulus_gpa": 12.916, "electronic_dielectric_constant": 16.221, "hse06_gap_between_levels_at_gamma_ev": 0.864, "failures": [], "structure_from_the_learned_potential": {"cubic_cell_side_angstrom": 14.412, "positions_angstrom": {"Ge": [[10.371, 12.691, 7.932], [5.725, 5.942, 9.344], [13.001, 2.27, 10.002], [12.925, 2.951, 7.702], [0.985, 10.488, 3.835], [7.335, 3.503, 6.47], [11.392, 1.428, 6.563], [9.68, 2.576, 3.402], [7.6, 5.814, 3.443], [6.213, 2.287, 9.639], [5.666, 10.072, 7.605], [11.119, 4.151, 2.085], [10.628, 13.59, 13.879], [7.427, 3.373, 4.0], [13.048, 11.023, 1.068], [7.601, 1.404, 7.796], [6.348, 0.561, 13.956], [9.897, 9.229, 8.688], [0.188, 12.632, 12.828], [4.553, 3.855, 8.693], [3.004, 10.463, 11.266], [1.789, 9.838, 0.186], [2.187, 5.898, 14.034], [3.87, 10.945, 6.196], [13.28, 10.862, 10.569], [3.53, 0.256, 7.126], [7.097, 12.193, 0.672], [9.876, 0.657, 8.339]], "S": [[5.201, 13.452, 0.762], [13.88, 13.04, 0.64], [10.583, 8.723, 6.618], [14.053, 9.514, 14.122], [3.072, 8.049, 14.279], [4.986, 0.659, 10.609], [7.595, 1.747, 0.973], [13.832, 1.198, 3.973], [5.023, 3.678, 6.493], [0.903, 12.511, 4.967], [7.972, 8.275, 9.109], [3.555, 12.184, 9.863], [2.549, 11.547, 13.277], [2.289, 10.98, 2.046], [13.19, 10.364, 3.212], [9.15, 11.302, 9.193], [10.426, 3.142, 5.469], [9.814, 12.483, 5.801], [6.614, 6.257, 1.429]], "Sb": [[5.727, 1.852, 2.633], [5.664, 6.14, 12.024], [13.898, 3.437, 1.66], [4.104, 7.823, 3.655], [5.282, 11.189, 3.931], [14.026, 5.992, 0.386], [0.635, 7.166, 2.82], [9.851, 4.471, 9.872], [12.932, 2.124, 13.636], [6.073, 11.693, 9.691], [1.288, 14.34, 3.179], [0.244, 0.21, 9.978], [3.878, 4.488, 1.211], [12.005, 13.776, 4.954], [5.386, 9.247, 11.459], [7.383, 9.86, 5.557], [2.688, 5.33, 3.683], [8.683, 12.425, 2.967], [8.048, 5.91, 7.973], [2.276, 8.893, 5.628], [2.322, 2.109, 8.695], [11.21, 5.614, 12.213], [0.804, 2.965, 6.377], [10.56, 1.487, 10.759], [8.049, 8.163, 0.739], [6.099, 13.743, 7.162], [4.61, 2.087, 12.609], [10.587, 0.18, 2.586], [6.485, 13.807, 4.217], [13.764, 4.115, 11.728], [2.051, 12.431, 7.389], [13.528, 6.879, 8.827], [13.074, 8.695, 6.561], [6.31, 7.169, 5.406], [11.529, 5.192, 7.607], [13.315, 6.181, 4.969]], "Te": [[2.197, 2.25, 1.029], [3.288, 1.242, 4.711], [1.148, 5.761, 6.796], [8.48, 7.442, 12.531], [5.845, 9.936, 0.044], [8.037, 13.229, 12.784], [11.65, 8.618, 10.511], [11.773, 13.336, 11.445], [1.231, 0.743, 12.577], [12.878, 11.87, 8.017], [10.621, 10.946, 0.211], [10.258, 3.577, 14.026], [2.81, 5.229, 11.579], [7.102, 3.456, 11.868], [10.163, 6.451, 2.986], [4.292, 8.047, 8.681], [1.02, 9.185, 10.276]]}}, "structure_relaxed_by_dft": {"cubic_cell_side_angstrom": 14.375, "positions_angstrom": {"Ge": [[10.325, 12.65, 7.87], [5.842, 5.862, 9.317], [13.126, 1.801, 10.153], [13.06, 2.758, 7.89], [1.004, 10.535, 3.735], [7.396, 3.56, 6.5], [11.452, 1.384, 6.6], [9.7, 2.656, 3.432], [7.465, 5.858, 3.424], [6.241, 2.317, 9.663], [5.762, 10.033, 7.533], [11.093, 4.415, 2.232], [11.145, 13.549, 14.207], [7.459, 3.441, 4.037], [12.879, 10.916, 1.12], [7.659, 1.452, 7.829], [5.976, 0.693, 13.906], [9.957, 9.189, 8.814], [13.92, 12.467, 12.027], [4.624, 3.839, 8.556], [3.094, 10.432, 11.119], [1.71, 9.904, 0.002], [2.081, 5.997, 13.848], [3.875, 10.889, 6.19], [13.522, 10.861, 10.112], [3.557, 0.344, 7.15], [6.981, 12.344, 0.582], [9.894, 0.632, 8.368]], "S": [[5.033, 13.477, 0.897], [13.355, 13.045, 0.747], [10.606, 8.578, 6.761], [13.921, 9.491, 14.05], [3.014, 8.114, 14.08], [4.928, 0.714, 10.575], [7.362, 1.858, 0.941], [13.682, 1.205, 3.97], [5.096, 3.683, 6.357], [0.936, 12.492, 4.927], [8.058, 8.231, 9.274], [3.647, 12.242, 9.789], [2.452, 11.521, 12.983], [2.162, 11.09, 1.867], [13.176, 10.188, 3.232], [9.126, 11.25, 9.137], [10.53, 3.125, 5.488], [9.636, 12.532, 5.776], [6.54, 6.237, 1.373]], "Sb": [[5.678, 1.945, 2.723], [5.85, 6.043, 12.015], [13.847, 3.622, 1.967], [4.096, 7.865, 3.417], [5.166, 11.309, 3.883], [13.894, 6.006, 0.361], [0.597, 7.133, 2.808], [9.835, 4.19, 9.823], [12.56, 2.033, 14.185], [6.159, 11.704, 9.613], [1.171, 14.309, 3.143], [0.558, 14.204, 10.092], [3.777, 4.534, 1.036], [11.906, 13.705, 4.908], [5.504, 9.241, 11.278], [7.329, 9.855, 5.315], [2.752, 5.328, 3.574], [8.634, 12.38, 2.816], [8.165, 5.884, 7.973], [2.275, 8.876, 5.444], [2.444, 2.229, 8.844], [11.471, 5.347, 11.99], [0.927, 2.943, 6.476], [10.619, 1.215, 10.839], [7.998, 8.199, 0.804], [6.134, 13.786, 7.078], [4.134, 2.142, 12.44], [10.489, 0.24, 2.582], [6.511, 13.84, 4.215], [13.851, 3.527, 12.07], [2.159, 12.417, 7.499], [13.564, 6.73, 9.018], [13.091, 8.52, 6.712], [6.143, 7.211, 5.333], [11.655, 5.01, 7.728], [13.325, 6.059, 5.029]], "Te": [[1.999, 2.356, 0.978], [3.2, 1.19, 4.698], [1.179, 5.748, 6.858], [8.609, 7.323, 12.626], [5.846, 10.015, 14.367], [7.729, 13.498, 12.704], [11.788, 8.821, 10.641], [11.299, 12.821, 11.503], [1.603, 0.708, 12.563], [12.845, 11.882, 7.701], [10.422, 10.808, 0.395], [10.25, 3.782, 14.084], [2.752, 5.409, 11.396], [7.141, 3.422, 11.874], [10.009, 6.612, 3.193], [4.414, 7.984, 8.641], [1.249, 9.233, 9.764]]}}, "run_times": ["melt and quench on a learned NEP in LAMMPS, and an anneal on PET-MAD-S 1.6, 6 runs (100 atoms): 713 to 1,530 s each on 4 vCPUs (AMD EPYC, Intel Xeon).", "r²SCAN+rVV10 relaxation in VASP, 6 runs (100 atoms): 462 to 1,730 s each on 16 vCPUs (AMD EPYC, Intel Xeon).", "r²SCAN response to a field in VASP, with no result, 2 runs: 66 to 89 s each on 16 vCPUs (AMD EPYC, Intel Xeon).", "r²SCAN+rVV10 elastic constants in VASP, 6 runs (100 atoms): 919 to 1,527 s each on 16 vCPUs (AMD EPYC).", "HSE06 levels in VASP, 4 runs (100 atoms): 151 to 239 s each on 16 vCPUs (AMD EPYC, Intel Xeon).", "r²SCAN optical spectrum in VASP, 4 runs (100 atoms): 462 to 838 s each on 16 vCPUs (AMD EPYC, Intel Xeon).", "r²SCAN response to a field in VASP, 2 runs (100 atoms): 2,048 to 3,545 s each on 16 vCPUs (AMD EPYC, Intel Xeon).", "r²SCAN+rVV10 force constants in VASP, 2 runs (100 atoms): 489 to 502 s each on 16 vCPUs (AMD EPYC, Intel Xeon)."]}